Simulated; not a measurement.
{"formula": "Cs3VO2S2", "space_group": "Imm2", "property": "relaxed structure and formation energy", "method": {"name": "r²SCAN+rVV10", "program": "dft"}, "notes": ["A learned potential took the relaxation's first steps, and DFT finished it. No distortion of lower symmetry was looked for, except any that an order of spins or orbitals brings, so the crystal may be unstable against one.", "The hull is built from a list of measured and predicted phases of these elements, in the same method. Most of those were relaxed by a learned potential and then loosely by DFT, which in a few left the potential's cell as it was.", "In our tests the cohesive energies of 22 transition metals missed by 0.4 eV per atom on average, and a compound carries its elements' errors in proportion.", "A label such as Cs1 counts that element's sites, in the structure's order.", "The formation energy is relative to bcc Cs, bcc V, O₂ molecules and orthorhombic S₈.", "Our list of phases has no other structure of this formula, so none was compared.", "In a chromate or an alkali metal's vanadate, the gap in r²SCAN+rVV10 can be too wide, as four were by 15 to 23% in our tests."], "caution": "Some of these results are doubtful; see the notes after them.", "values": {"formation_energy_eV_per_atom": -1.891, "energy_above_hull_meV_per_atom": 76, "cohesive_energy_eV_per_atom": 4.28, "band_gap_eV": 2.65, "gap_is_direct": false, "least_direct_gap_eV": 2.72, "density_g_per_cm3": 3.7, "volume_Å3_per_atom": 30.65, "magnetic_order": "none", "dimensions_of_bonding": 3, "is_polar": true, "nearest_neighbours_Å": {"V–O": 1.67, "V–S": 2.2, "Cs–O": 2.85, "Cs–S": 3.3}, "neighbours": {"Cs1": "2 O at 2.85 Å (88° apart) and 2 S at 3.46 Å [CsO₂S₂, all to one side, with angles of 81, 88 and 156°]", "Cs2": "4 S (1 at 3.30, 2 at 3.42 and 1 at 3.99 Å), 4 O (2 at 3.48 and 2 at 3.67 Å) and 1 V at 3.79 Å", "V": "2 O at 1.67 Å (110° apart) and 2 S at 2.20 Å [VO₂S₂ tetrahedron]", "O": "1 V at 1.67 Å and 5 Cs (1 at 2.85, 2 at 3.48 and 2 at 3.67 Å)", "S": "1 V at 2.20 Å and 5 Cs (4 at 3.30 to 3.46 and 1 at 3.99 Å)"}, "lowest_mixture_of_other_formulas": [{"formula": "Cs3VO3S", "space_group": "P2_1/m", "share_of_atoms": 0.667, "formation_energy_eV_per_atom": -2.224, "structure_is_by_analogy": true}, {"formula": "Cs3VS4", "space_group": "Pnma", "share_of_atoms": 0.333, "formation_energy_eV_per_atom": -1.453, "structure_is_from": "the Materials Project"}], "energy_above_that_mixture_meV_per_atom": 76}, "structure": {"cell": {"a": 6.683, "b": 10.398, "c": 7.057}, "sites": [["Cs", "2a", 0, 0, 0], ["Cs", "4d", 0, 0.2375, 0.552], ["V", "2b", 0, 0.5, 0.9256], ["O", "4c", 0.2963, 0, 0.2895], ["S", "4d", 0, 0.3251, 0.1023]], "relaxed_in": "r²SCAN+rVV10", "before_relaxation": {"source": "a calculated one, made by putting other elements into a structure from the Materials Project or the Crystallography Open Database and relaxing it with the learned potential PET-OMat", "space_group": "Imm2", "cell": {"a": 6.6, "b": 10.719, "c": 8.116}, "sites": [["Cs", "2a", 0, 0, 0], ["Cs", "4d", 0, 0.2046, 0.4412], ["V", "2b", 0, 0.5, 0.8975], ["O", "4c", 0.2836, 0, 0.2815], ["S", "4d", 0, 0.3304, 0.0567]]}}, "notes_on_the_results": {"notes": ["The crystal's relaxation moved far from the starting structure.", "No moments survive from a start with parallel spins.", "The band gap is indirect, from a point near k = (0.12, 0, 0.01) to the zone-boundary point k = (0, 1, 0). The least direct gap lies at the zone-boundary point k = (0, 1, 0). Here k is in the reciprocal axes of the conventional cell."], "on_the_method": {"known_error": "On compounds with a large volume per atom in our tests, it missed measured formation enthalpies by 0.06 eV per atom and volumes by 1.7% on average. Its competing phases and elements may have used any of our builds. Put on one zero, their energies agreed within 0.13 meV per atom in nine of ten, but about one magnetic run in fifty ended in another state."}}, "run_times": {"relaxation_and_ground_state": ["r²SCAN+rVV10 single point, 2 runs (8 atoms): 10 s (45 k-points, spin-polarised) and 21 s (180 k-points) on 4 vCPUs.", "r²SCAN+rVV10 relaxation (8 atoms, 45 k-points, 9 steps): 6 s on one H100 GPU.", "r²SCAN+rVV10 relaxation (8 atoms, 48 k-points, 2 steps): 12 s on 4 vCPUs (Intel Xeon 6975P-C).", "r²SCAN+rVV10 single point with band energies, 3 runs (8 atoms, 48 k-points): from 11 s (bands at 11 k-points) to 39 s (bands at 57 k-points) on 4 vCPUs, summing to 62 s.", "Together these used 7.0 vCPU-minutes and 6 s of an H100."]}}